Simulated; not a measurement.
{"formula": "HgGaSbTe", "space_group": "R3m", "property": "Mössbauer parameters", "of": {"nucleus": "121Sb"}, "method": {"name": "r²SCAN+rVV10", "program": "dft", "known_error": "In our tests its isomer shifts missed 16 measured ones by 0.5 mm/s on average, and its quadrupole couplings missed 83 measured ones of various elements, three of them Sb's, by 10% in the median."}, "notes": ["The parameters are for atoms at rest. Velocities are for the γ ray of 37.13 keV. The coupling is eQVzz, for the ground level's tabulated quadrupole moment Q of −543 mb (Stone, IAEA, INDC(NDS)-0833, 2021).", "The isomer shift is against InSb, from the density at the nucleus by a straight line that is fitted to the measured shifts of 16 sites. In our tests that line put InSb itself at +0.47 mm/s, and not at zero. How well it ranks similar crystals hasn't been tested.", "Spin–orbit coupling is left out, which can move the gradients at and beside Hg, Sb and Te. In our tests it moved some heavy elements' by next to nothing, and Bi's in Bi₂Se₃ by over half."], "caution": "The crystal's structure or ground state is in some doubt; see the notes after the results.", "values": {"sites": {"Sb": {"isomer_shift_mm_per_s": 0.42, "quadrupole_coupling_mm_per_s": 0.25, "Vzz_1e21_V_per_m2": -0.58, "asymmetry": 0, "Vzz_axis": "along c (towards a neighbouring Hg)"}}}, "structure": {"cell": {"a": 4.422, "c": 22.21}, "sites": [["Hg", "3a", 0, 0, 0], ["Ga", "3a", 0, 0, 0.4921], ["Sb", "3a", 0, 0, 0.1227], ["Te", "3a", 0, 0, 0.611]], "relaxed_in": "r²SCAN+rVV10", "starting_structure": "a calculated one, made by putting other elements into a structure from the Materials Project or the Crystallography Open Database and relaxing it with the learned potential PET-OMat"}, "ground_state": {"method": "r²SCAN+rVV10", "program": "dft", "energy_above_hull_meV_per_atom": 29, "magnetic_order": "none"}, "notes_on_the_results": {"notes": ["By Löwdin's projections, Sb's valence shell holds 1.51 s and 3.53 p electrons, of which the p orbital along the axis of Vzz holds 1.30 electrons, and the two across it 1.11 each on average. These counts move charge from anions to cations, so they compare only between sites with like neighbours, and to about 0.03 electron. In our tests an imbalance of under 0.2 electron followed the gradient poorly. In a few test crystals an s electron was worth about −19 mm/s of shift, and a p electron +1.", "The remaining notes are on the crystal's structure and ground state.", "The ground state's bands, in r²SCAN+rVV10, touch or overlap only slightly, and that functional can close a real gap."]}, "run_times": {"this_property": ["r²SCAN+rVV10 single point with electric field gradients, 2 runs (4 atoms): 14 s (8,788 k-points) and 16 s (4,000 k-points) on 16 vCPUs.", "r²SCAN+rVV10 single point (4 atoms, 1,728 k-points): 23 s on 4 vCPUs (AMD EPYC).", "Together these used 9.5 vCPU-minutes."]}}